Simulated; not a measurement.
{"formula": "Pt5SnGe", "space_group": "P4/mmm", "property": "Mössbauer parameters", "of": {"nucleus": "119Sn"}, "method": {"name": "r²SCAN", "program": "dft", "known_error": "In our tests its isomer shifts missed 27 measured ones by 0.12 mm/s on average, and its splittings were typically a quarter off, and too large for tin(II)."}, "notes": ["The parameters are for atoms at rest. Velocities are for the γ ray of 23.87 keV. The splitting has the sign of eQVzz, for the excited level's tabulated quadrupole moment Q of −132 mb (Stone, IAEA, INDC(NDS)-0833, 2021).", "The isomer shift is against CaSnO₃ or SnO₂, from the density at the nucleus by a straight line that is fitted to the measured shifts of 27 sites. How well it ranks similar crystals hasn't been tested.", "Spin–orbit coupling is left out, which can move the gradients at and beside Pt and Sn. In our tests it moved some heavy elements' by next to nothing, and Bi's in Bi₂Se₃ by over half."], "values": {"sites": {"Sn": {"isomer_shift_mm_per_s": 1.28, "quadrupole_splitting_mm_per_s": -0.05, "Vzz_1e21_V_per_m2": 0.58, "asymmetry": 0, "Vzz_axis": "along c"}}}, "structure": {"cell": {"a": 4.016, "c": 7.106}, "sites": [["Pt", "1a", 0, 0, 0], ["Pt", "4i", 0, 0.5, 0.2858], ["Sn", "1c", 0.5, 0.5, 0], ["Ge", "1b", 0, 0, 0.5]], "relaxed_in": "r²SCAN", "starting_structure": "a calculated one from the Alexandria database"}, "ground_state": {"method": "r²SCAN", "program": "dft", "energy_above_hull_meV_per_atom": 0, "magnetic_order": "none"}, "notes_on_the_results": {"notes": ["By Löwdin's projections, Sn's valence shell holds 1.41 s and 2.61 p electrons, of which the p orbital along the axis of Vzz holds 0.89 electrons, and the two across it 0.86 each on average. These counts move charge from anions to cations, so they compare only between sites with like neighbours, and to about 0.03 electron. In our tests an imbalance of under 0.2 electron followed the gradient poorly. In a few test crystals an s electron was worth about +3.6 mm/s of shift, and a p electron −0.4."]}, "run_times": {"this_property": ["r²SCAN single point with electric field gradients (7 atoms, 3,200 k-points): 12 s on 16 vCPUs (AMD EPYC).", "r²SCAN single point with electric field gradients (7 atoms, 1,536 k-points): 23 s on 4 vCPUs (AMD EPYC).", "r²SCAN single point (7 atoms, 720 k-points): 21 s on 4 vCPUs (AMD EPYC).", "Together these used 6.1 vCPU-minutes."]}}